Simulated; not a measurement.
{"formula": "NiZrF6", "space_group": "R-3", "property": "phonon spectrum", "method": {"name": "harmonic phonons by finite displacements in r²SCAN+U", "program": "The DFT code for the forces and phonopy 4.13 for the interpolation, with our own scripts for the force constants and sums", "known_error": "In our tests of r²SCAN on magnetic insulators, mostly with a U, the highest optical frequency at Γ, without any longitudinal shift, was typically 1% from the measured one and at worst 35% (17 crystals), and the entropy, which lacks the spins' part, up to 22% too low (4)."}, "notes": ["The force constants are from frozen waves at 8 distinct wavevectors, on a superlattice that is at least 10 Å across.", "Its magnetic state has less symmetry than its space group, as has any distortion that comes with it, which can split modes, and where it makes two kinds of one named point, the softer is listed.", "The LO–TO splitting is from Born charges and ε∞ found by perturbation theory with PBEsol+U, on the crystal as relaxed in PBEsol+U, with a U of 6.2 eV on Ni, so the longitudinal modes and the highest frequency are less sure than the rest.", "The optical frequencies at Γ are without the shift of the longitudinal modes.", "The sums over the modes are given whether or not the crystal survives to each temperature, and leave out anharmonicity, thermal expansion and the spins' part.", "An instability between the calculated wavevectors could be missed, as could a weak one to a uniform strain.", "The Debye temperature is that of a Debye spectrum with the same mean frequency, and can lie far from the usual one, which rests on the sound waves.", "The dispersion's lines are in the reciprocal axes of the conventional cell, and run from Γ up to the wave that doubles the primitive cell. A point with * is interpolated, which is least sure for the lowest branches, and can make a real mode imaginary. At ζ = 0 the longitudinal modes have their shift for that direction. The moments make some equivalent directions unlike. Each line is only one of those, and its indices don't say which.", "Wavevectors q are in the reciprocal axes of the conventional cell.", "The remaining notes are on the crystal's structure and ground state.", "In our tests on five chlorides and bromides, the gap in r²SCAN with a U was up to 1.5 eV too narrow. We have tested no fluoride, whose gap may be several eV too narrow.", "r²SCAN+U can choose the wrong magnetic order, or give one to a crystal that really has none."], "structure": {"cell": {"a": 5.345, "c": 13.961}, "sites": [["Ni", "3a", 0, 0, 0], ["Zr", "3b", 0, 0, 0.5], ["F", "18f", 0.0022, 0.4003, 0.7499]], "relaxed_in": "r²SCAN+U (U = 2.4 eV on Ni)", "starting_structure": "a guess, made by putting other elements into another crystal's structure, and relaxing or resizing it with learned potentials"}, "values": {"has_imaginary_modes": false, "highest_frequency_cm-1": 657, "optical_frequencies_at_gamma_cm-1": [95, 95, 151, 151, 167, 175, 191, 191, 199, 249, 266, 266, 312, 312, 314, 487, 487, 502, 503, 503, 644], "highest_longitudinal_frequency_at_gamma_cm-1": 657, "frequencies_at_zone_boundary_cm-1": {"q = (0, 1/2, 1)": [59, 60, 102, 109, 137, 141, 150, 167, 172, 174, 204, 205, 209, 227, 270, 326, 331, 359, 488, 505, 507, 518, 588, 623], "q = (1/2, 0, 1/2)": [75, 94, 94, 117, 120, 140, 142, 176, 178, 206, 213, 232, 236, 252, 276, 286, 291, 321, 482, 484, 509, 511, 635, 641], "q = (0, 0, 3/2)": [91, 91, 113, 113, 114, 140, 164, 164, 191, 201, 201, 216, 247, 247, 279, 293, 293, 308, 482, 482, 510, 510, 637, 652]}, "dispersion_cm-1": {"(ζ, 0, 0)": {"ζ = 0": [0, 0, 0, 95, 95, 151, 153, 167, 175, 191, 199, 216, 249, 266, 266, 312, 314, 332, 487, 487, 502, 503, 644, 654], "ζ = 3/8*": [65, 71, 87, 109, 123, 140, 145, 162, 183, 196, 211, 225, 237, 249, 266, 297, 310, 330, 485, 489, 506, 509, 634, 640], "ζ = 3/4*": [71, 85, 97, 118, 124, 138, 156, 167, 184, 190, 202, 215, 243, 252, 266, 290, 309, 335, 482, 491, 501, 518, 631, 636], "ζ = 9/8*": [71, 79, 96, 110, 118, 147, 160, 165, 180, 192, 198, 222, 245, 257, 260, 298, 311, 319, 483, 486, 507, 511, 636, 646], "ζ = 3/2": [59, 60, 102, 109, 137, 141, 150, 167, 172, 174, 204, 205, 209, 227, 270, 326, 331, 359, 488, 505, 507, 518, 588, 623]}, "(ζ, ζ, 0)": {"ζ = 0": [0, 0, 0, 95, 95, 151, 153, 167, 175, 191, 199, 216, 249, 266, 266, 312, 314, 332, 487, 487, 502, 503, 644, 654], "ζ = 1/6*": [44, 64, 69, 103, 112, 144, 148, 172, 176, 188, 207, 233, 241, 251, 273, 292, 307, 335, 483, 490, 505, 507, 640, 643], "ζ = 1/4*": [66, 84, 95, 114, 119, 137, 148, 160, 175, 198, 216, 232, 233, 243, 263, 287, 312, 341, 481, 492, 509, 510, 631, 634], "ζ = 1/3*": [83, 88, 99, 113, 129, 137, 147, 153, 173, 200, 204, 217, 233, 242, 253, 298, 325, 347, 482, 495, 509, 513, 617, 626], "ζ = 1/2": [59, 60, 102, 109, 137, 141, 150, 167, 172, 174, 204, 205, 209, 227, 270, 326, 331, 359, 488, 505, 507, 518, 588, 623]}, "(0, 0, ζ)": {"ζ = 0": [0, 0, 0, 95, 95, 151, 151, 169, 175, 191, 191, 239, 249, 266, 266, 312, 312, 319, 487, 487, 503, 503, 644, 657], "ζ = 3/8*": [31, 31, 40, 99, 99, 153, 153, 165, 175, 192, 192, 243, 247, 264, 264, 309, 309, 318, 486, 486, 505, 505, 643, 656], "ζ = 3/4*": [59, 59, 76, 108, 108, 156, 156, 157, 178, 195, 195, 236, 258, 259, 259, 302, 302, 316, 483, 483, 508, 508, 641, 654], "ζ = 9/8*": [81, 81, 102, 113, 113, 147, 161, 161, 185, 199, 199, 224, 251, 251, 272, 296, 296, 311, 482, 482, 510, 510, 638, 653], "ζ = 3/2": [91, 91, 113, 113, 114, 140, 164, 164, 191, 201, 201, 216, 247, 247, 279, 293, 293, 308, 482, 482, 510, 510, 637, 652]}}, "density_of_states": {"bin_width_cm-1": 40, "percent_of_modes": [0, 5, 12, 12, 14, 11, 8, 6, 6, 0, 0, 0, 17, 0, 0, 7, 1]}, "mean_frequency_cm-1": 278, "mean_frequency_by_element_cm-1": {"Ni": 237, "Zr": 244, "F": 290}, "debye_temperature_of_the_mean_frequency_K": 533, "widest_gap_cm-1": 122, "branch_groups": [{"branches": 18, "range_cm-1": [0, 359], "kinetic_energy_percent": {"F": 70, "Ni": 16, "Zr": 13}}, {"branches": 4, "range_cm-1": [481, 520], "kinetic_energy_percent": {"F": 87, "Zr": 12}}, {"branches": 2, "range_cm-1": [588, 657], "kinetic_energy_percent": {"F": 91}}], "zero_point_energy_meV_per_atom": 51.7, "vibrational_free_energy_meV_per_atom": {"50 K": 51, "100 K": 49, "200 K": 36, "298 K": 15, "600 K": -90, "1000 K": -286}, "vibrational_entropy_J_per_K_mol_atoms": {"50 K": 2.0, "100 K": 7.1, "200 K": 17.1, "298 K": 24.9, "600 K": 40.6, "1000 K": 53.0}, "isochoric_heat_capacity_J_per_K_mol_atoms": {"50 K": 4.3, "100 K": 10.8, "200 K": 17.8, "298 K": 20.9, "600 K": 23.8, "1000 K": 24.5}, "isochoric_specific_heat_at_298_K_J_per_g_K": 0.634, "mean_on_site_force_constant_N_per_m": {"Ni": 234, "Zr": 471, "F": 130}, "rms_displacement_along_one_axis_at_298_K_Å": {"Ni": 0.085, "Zr": 0.082, "F": 0.126}, "rms_displacement_along_one_axis_at_0_K_Å": {"Ni": 0.041, "Zr": 0.036, "F": 0.068}, "rms_displacement_by_axis_at_298_K_Å": {"Ni": {"c": 0.081, "perpendicular to c": 0.087}, "Zr": {"c": 0.078, "perpendicular to c": 0.084}, "F": {"c": 0.127, "perpendicular to c": 0.125}}}, "ground_state": {"method": "r²SCAN+U", "program": "dft", "energy_above_hull_meV_per_atom": 19, "magnetic_order": "antiferromagnetic"}, "notes_on_the_results": {"notes": ["The zone's boundary is listed only where a wave doubles the cell. The softest mode there has 38% of its kinetic energy on F, 35% on Zr and 27% on Ni. F moves furthest.", "The forces are those of its calculated antiferromagnetic order at 0 K."]}, "run_times": {"this_property": ["r²SCAN+U single point, 124 runs (spin-polarised): from 10 s (16 atoms, 48 k-points) to 34 s (32 atoms, 24 k-points) on 16 vCPUs (AMD EPYC), summing to 46 min.", "PBEsol+U single point (16 atoms, 48 k-points, spin-polarised): 15 s on 4 vCPUs (AMD EPYC).", "PBEsol+U single point (16 atoms, 168 k-points, spin-polarised): 20 s on 16 vCPUs (AMD EPYC).", "PBEsol+U relaxation (16 atoms, 48 k-points, spin-polarised, 10 steps): 23 s on 16 vCPUs (AMD EPYC).", "PBEsol+U single point with band energies, 2 runs (16 atoms, 168 k-points, spin-polarised): 26 s (bands at 91 k-points) and 33 s (bands at 156 k-points) on 16 vCPUs (AMD EPYC).", "PBEsol+U DFPT permittivity and Born charges with their ground state (16 atoms, 32 k-points, further k-points of its own for the field's response, spin-polarised): 40 s on 16 vCPUs (AMD EPYC).", "phonopy, phonon spectrum and thermal properties from given force constants (8 atoms): 3 s on 4 vCPUs (AMD EPYC).", "phonopy, phonon density of states from given force constants (8 atoms): 2 s on 4 vCPUs (AMD EPYC).", "phonopy, phonon dispersion from given force constants (8 atoms): 1 s on 4 vCPUs (AMD EPYC).", "Together these used 13 vCPU-hours."]}}